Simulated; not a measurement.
{"formula": "IrZnGe", "space_group": "P4/nmm", "property": "electric field gradients and quadrupole couplings", "method": {"name": "r²SCAN", "program": "dft", "known_error": "These runs use's own PAW data, which differ from the ground state's."}, "notes": ["The gradients are for atoms at rest. Vzz is the tensor's principal value of largest size. A coupling is the size of eQVzz/h, for the isotope's tabulated quadrupole moment Q (Stone, IAEA, INDC(NDS)-0833, 2021).", "Spin–orbit coupling is left out, which can move the gradients at and beside Ir. In our tests it moved some heavy elements' by next to nothing, and Bi's in Bi₂Se₃ by over half."], "caution": "Some of these results are doubtful; see the notes after them.", "structure": {"origin_choice": 2, "cell": {"a": 4.101, "c": 5.671}, "sites": [["Ir", "2a", 0.75, 0.25, 0], ["Zn", "2c", 0.25, 0.25, 0.3013], ["Ge", "2c", 0.25, 0.25, 0.7338]], "relaxed_in": "r²SCAN", "starting_structure": "a calculated one from the Alexandria database"}, "values": {"sites": {"Ir": {"Vzz_1e21_V_per_m2": 2.74, "asymmetry": 0.0, "Vzz_axis": "along c", "isotope": "191Ir", "quadrupole_coupling_size_MHz": 54.0, "highest_NQR_line_MHz": 27.0}, "Zn": {"Vzz_1e21_V_per_m2": -6.14, "asymmetry": 0.0, "isotope": "67Zn", "quadrupole_coupling_size_MHz": 18.1, "highest_NQR_line_MHz": 5.44}, "Ge": {"Vzz_1e21_V_per_m2": -10.9, "asymmetry": 0.0, "isotope": "73Ge", "quadrupole_coupling_size_MHz": 51.8, "highest_NQR_line_MHz": 8.64}}}, "ground_state": {"method": "r²SCAN", "program": "dft", "energy_above_hull_meV_per_atom": 57, "magnetic_order": "none"}, "notes_on_the_results": {"notes": ["By Löwdin's projections in the DFT code, Ir's d orbitals hold 8.22 electrons, and dxy + dx²−y² − (dxz + dyz)/2 − dz² is −0.17, with z along the axis of Vzz. These counts move charge from anions to cations, so they compare only between sites with like neighbours, and to about 0.03 electron. A positive imbalance makes Vzz more positive, but uneven p orbitals, which aren't counted, often outweigh it.", "The gradient at Ir is less sure than the known error says.", "At Zn and Ge, a coarser mesh of k-points may change the gradient by up to a quarter, or by 0.04 × 10²¹ V/m² where it is small."]}, "run_times": {"this_property": ["r²SCAN single point with electric field gradients (6 atoms, 3,920 k-points): 64 s on 4 vCPUs (Intel Xeon).", "r²SCAN single point with electric field gradients on a coarser k-mesh as a check (6 atoms, 1,936 k-points): 18 s on 4 vCPUs (Intel Xeon).", "r²SCAN single point (6 atoms, 864 k-points): 15 s on 4 vCPUs (AMD EPYC).", "Together these used 6.5 vCPU-minutes."]}}